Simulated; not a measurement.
{"formula": "Sr4Ru2O9", "space_group": "P321", "property": "electric field gradients and quadrupole couplings", "method": {"name": "r²SCAN", "program": "dft", "known_error": "In our tests on 74 crystals, none a known magnet or with a U, 83 quadrupole couplings lay typically 10% from the measured ones, but small ones can be far off, and in four salts with nearly degenerate d orbitals Fe's Mössbauer splittings were mostly 1.6 to 3 times too large."}, "notes": ["The gradients are for atoms at rest. Vzz is the tensor's principal value of largest size. A coupling is the size of eQVzz/h, for the isotope's tabulated quadrupole moment Q (Stone, IAEA, INDC(NDS)-0833, 2021). A site's number counts its element's sites in the structure's order.", "The gradients are those of the magnetic state, whose order, uneven filling of the orbitals or slight distortion can give a site a gradient or an asymmetry that the structure's symmetry forbids. Where it makes a site's atoms differ, the largest is given. An NQR line leaves out the hyperfine field of that order, which would split it.", "The remaining notes are on the crystal's structure and ground state.", "r²SCAN can choose the wrong magnetic order, or give one to a crystal that really has none."], "caution": "The crystal's structure or ground state is in some doubt; see the notes after the results.", "values": {"sites": {"Sr1": {"Vzz_1e21_V_per_m2": -4.15, "asymmetry": 0.27, "isotope": "87Sr", "quadrupole_coupling_size_MHz": 30.6, "highest_NQR_line_MHz": 5.07}, "Sr2": {"Vzz_1e21_V_per_m2": -4.55, "asymmetry": 0.56, "isotope": "87Sr", "quadrupole_coupling_size_MHz": 33.6, "highest_NQR_line_MHz": 5.45}, "Sr3": {"Vzz_1e21_V_per_m2": -3.33, "asymmetry": 0.45, "isotope": "87Sr", "quadrupole_coupling_size_MHz": 24.6, "highest_NQR_line_MHz": 4.03}, "Ru1": {"Vzz_1e21_V_per_m2": 0.168, "asymmetry": 0.0, "isotope": "101Ru", "quadrupole_coupling_size_MHz": 1.87, "highest_NQR_line_MHz": 0.56}, "Ru2": {"Vzz_1e21_V_per_m2": -0.37, "asymmetry": 0.0, "isotope": "101Ru", "quadrupole_coupling_size_MHz": 4.13, "highest_NQR_line_MHz": 1.24}, "Ru3": {"Vzz_1e21_V_per_m2": 0.7, "asymmetry": 0.0, "isotope": "101Ru", "quadrupole_coupling_size_MHz": 7.79, "highest_NQR_line_MHz": 2.34}, "O1": {"Vzz_1e21_V_per_m2": -6.41, "asymmetry": 0.24, "Vzz_axis": "at right angles to c", "isotope": "17O", "quadrupole_coupling_size_MHz": 3.97, "highest_NQR_line_MHz": 1.18}, "O2": {"Vzz_1e21_V_per_m2": 5.93, "asymmetry": 0.32, "Vzz_axis": "towards a neighbouring Ru", "isotope": "17O", "quadrupole_coupling_size_MHz": 3.67, "highest_NQR_line_MHz": 1.08}, "O3": {"Vzz_1e21_V_per_m2": -6.1, "asymmetry": 0.24, "Vzz_axis": "at right angles to c", "isotope": "17O", "quadrupole_coupling_size_MHz": 3.77, "highest_NQR_line_MHz": 1.12}, "O4": {"Vzz_1e21_V_per_m2": 6.2, "asymmetry": 0.24, "Vzz_axis": "towards a neighbouring Ru", "isotope": "17O", "quadrupole_coupling_size_MHz": 3.84, "highest_NQR_line_MHz": 1.14}, "O5": {"Vzz_1e21_V_per_m2": 6.5, "asymmetry": 0.23, "Vzz_axis": "towards a neighbouring Ru", "isotope": "17O", "quadrupole_coupling_size_MHz": 4.02, "highest_NQR_line_MHz": 1.19}}}, "structure": {"cell": {"a": 9.653, "c": 8.107}, "sites": [["Sr", "3e", 0.3239, 0, 0], ["Sr", "3f", 0.3491, 0, 0.5], ["Sr", "6g", 0.018, 0.6819, 0.2466], ["Ru", "2c", 0, 0, 0.1717], ["Ru", "2d", "1/3", "2/3", 0.0728], ["Ru", "2d", "1/3", "2/3", 0.4146], ["O", "3e", 0.8456, 0, 0], ["O", "6g", 0.0096, 0.177, 0.7189], ["O", "6g", 0.1623, 0.5155, 0.2456], ["O", "6g", 0.1754, 0.684, 0.961], ["O", "6g", 0.1739, 0.6871, 0.5273]], "relaxed_in": "r²SCAN", "starting_structure": "a calculated one from the Materials Project"}, "ground_state": {"method": "r²SCAN", "program": "dft", "energy_above_hull_meV_per_atom": 0, "magnetic_order": "antiferromagnetic"}, "notes_on_the_results": {"notes": ["By Löwdin's projections, O1's p orbital along the axis of Vzz holds 1.75 electrons, and the two across it 1.60 each on average; O4's p orbital along the axis of Vzz holds 1.50 electrons, and the two across it 1.68 each on average; O5's p orbital along the axis of Vzz holds 1.51 electrons, and the two across it 1.68 each on average. These counts move charge from anions to cations, so they compare only between sites with like neighbours, and to about 0.03 electron. In our tests an imbalance of under 0.2 electron followed the gradient poorly.", "The remaining notes are on the crystal's structure and ground state.", "Without a U, the gap in r²SCAN of a compound with moments on an open d shell can be several times too narrow.", "The ground state leaves out spin–orbit coupling, which is strong on Ru, and can change or remove the moments, and with them the order and any gap."]}, "run_times": {"this_property": ["r²SCAN single point with electric field gradients (45 atoms, 80 k-points, spin-polarised): 65 s on 16 vCPUs (AMD EPYC).", "r²SCAN single point (45 atoms, 80 k-points, spin-polarised): 1.9 min on 16 vCPUs (AMD EPYC).", "Together these used 49 vCPU-minutes."]}}